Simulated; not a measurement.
{"formula": "Ba2HfTiS6", "space_group": "Fm-3m", "property": "band gap", "method": {"name": "HSE06, without phonons or spin–orbit coupling, but for the values that name the coupling", "program": "dft", "known_error": "In our tests on 27 semiconductors to which it gave under 1 eV, HSE06 missed the measured gap by 0.2 eV on average."}, "notes": ["The change that spin–orbit coupling makes to the gap is from HSE06 made self-consistent with it.", "In our tests on 16 gaps under 4 eV, HSE06 with the coupling was 0.2 eV narrower than measured on average, and it can be 1 eV narrower in an ionic crystal."], "structure": {"cell": {"a": 9.811}, "sites": [["Ba", "8c", 0.25, 0.25, 0.25], ["Hf", "4a", 0, 0, 0], ["Ti", "4b", 0.5, 0.5, 0.5], ["S", "24e", 0.2545, 0, 0]], "relaxed_in": "r²SCAN", "starting_structure": "a calculated one from the Open Quantum Materials Database"}, "values": {"band_gap_eV": 0.8, "gap_type": "direct", "valence_top_at": "Γ", "conduction_bottom_at": "Γ", "least_direct_gap_eV": 0.8, "band_gap_with_spin_orbit_eV": 0.75, "least_direct_gap_with_spin_orbit_eV": 0.75}, "ground_state": {"method": "r²SCAN", "program": "dft", "energy_above_hull_meV_per_atom": 45, "band_gap_eV": 0.31, "band_gap_with_spin_orbit_eV": 0.26, "magnetic_order": "none"}, "notes_on_the_results": {"notes": ["The coupling changes the ground state's gap by at most a third, and on average narrows its direct gaps by under a third of the least one, so the bands are taken not to be inverted by it."]}, "run_times": {"this_property": ["HSE06 single point, 2 runs (10 atoms, 4×4×4 k-mesh): 13 to 15 s each on 16 vCPUs (AMD EPYC).", "HSE06+SOC single point (10 atoms, 4×4×4 k-mesh): 79 s on 16 vCPUs (AMD EPYC).", "HSE06+SOC single point with band energies (10 atoms, 4×4×4 k-mesh, bands at 2 k-points): 2.3 min on 16 vCPUs (AMD EPYC).", "Together these used 65 vCPU-minutes."]}}